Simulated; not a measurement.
{"material": "amorphous SiO₂/largely crystalline HfO₂ with an oxide layer of 50% Dy and 50% V", "family": "dipole layers between amorphous silica and largely crystalline hafnia", "design": {"dopant": "Dy", "codopant": "V", "share": 50}, "added_cations_1e14_per_cm2": {"Dy": 3.63, "V": 3.63}, "method": "Learned potentials made this structure. NEP89 quenched the two films, and PET-MAD relaxed them, and then, with every mass set to 25 u, melted the middle of the stack at 5000 K, held it at 3200 K for 4.5 ps, cooled it to 1400 K in 9 ps and then to 100 K, and relaxed it. r²SCAN in our DFT code at 500 eV (PAW, Γ point, dipole correction) then relaxed it for up to 12 steps, towards 0.12 eV/Å. Atoms tagged 0 stayed where the potentials put them, and those tagged 2 moved as one body. The undoped stacks' and crystalline oxides' values were calculated beforehand in our DFT code, with the same PAW files. A threshold shift is the vacuum step of a blank, which is the same stack with a layer of HfO₂, less this stack's. The learned potential is poor for open 4f shells, so it melted Y in place of Dy, and only the DFT relaxation tells the two apart. There Dy is trivalent, with its 4f electrons held in the core, so their levels are left out of the gap.", "check_against_measurements": "This method missed its check: for six elements, differences between mean shifts were 0.32 V off, where 0.25 was allowed and predicting no change gives 0.44. That supports a large change's direction, and not its size. The other quantities are unchecked. Measured with Dy alone, in other stacks: about −0.25 V from a 1 nm cap, of which an unknown share reached the interface (Van Elshocht et al., Journal of Vacuum Science and Technology B 27, 209, 2009). No measured shift was compared for V.", "limits": "There is no silicon channel, gate metal or fixed charge, and the layer was put at the interface by hand. The potentials have no explicit long-range electrostatics. PET-MAD's energies favour large dipoles more than r²SCAN's do, so it probably exaggerates differences between layers. The slab's free faces can set its gap. The melt's height is fixed by an assumed volume for each oxide, which the added thickness mostly repeats.", "note": "This is one small glass. Its step scatters from glass to glass by 0.6 to 1.2 V, depending on the layer, so only the mean of many is a prediction. A state's shares are as our DFT code divides it among the atoms, and another division would give other shares.", "caution": "Some of these results are doubtful; see the notes after them.", "zero_of_the_shifts": "The blank only adds HfO₂ to HfO₂, which should shift nothing, yet its vacuum step lies 0.26 ± 0.05 V from that of the stack with no layer, for an unknown cause. So the zero of these shifts is unsure by about that much, and those from the blank were mostly more negative than the measured ones.", "threshold_shift_of_all_cells_V": {"mean": -0.297, "standard_error": 0.083, "cells": 126, "mean_from_the_stack_with_no_layer": -0.037}, "r2SCAN": {"vacuum_step_hafnia_less_silica_eV": -0.948, "slab_gap_eV": 2.101, "highest_filled_state_shares": {"O": 0.95, "Si": 0.0, "Hf": 0.04, "Dy": 0.0, "V": 0.0}, "lowest_empty_state_shares": {"O": 0.26, "Si": 0.03, "Hf": 0.0, "Dy": 0.0, "V": 0.71}, "threshold_shift_V": -0.467, "largest_force_left_eV_per_angstrom": 0.072, "dopants": {"Dy": {"effective_coordination_number": 5.87, "oxygen_bond_angstrom": 2.281, "share_of_its_oxygens_on_Si": 0.42, "share_of_its_oxygens_on_Hf": 0.58}, "V": {"effective_coordination_number": 3.99, "oxygen_bond_angstrom": 1.729, "share_of_its_oxygens_on_Si": 0.44, "share_of_its_oxygens_on_Hf": 0.31}}, "Si_O_Si_bridges": 41, "oxygens_on_one_Si": 14, "O_O_bonds": 0}, "structure_from_the_learned_potentials": {"cell_angstrom": [10.5, 10.5, 29.0], "elements": "O O O O O Si Si O Si Si Si O Si Si O O O Si O Si Si O O Si Si Si O O O O O Si O O O O O O O O Si O O O Si O O O O O O O O Si O O O Si Si O Si Si Si O Si O Si O O O O O Hf O O O Hf O Hf O O O O O O O Hf O O O Hf Hf O O O O Hf O O O O O O Hf Hf O Hf O Hf O O Hf O O Hf Hf O O Hf O Hf O Hf O Hf O Hf O O Hf O Hf O O Hf O O O O O O O Hf Hf O O Dy O O O V Dy Dy V Dy O O O O O O O O V O O V O", "tags": "101011000000111100101101001100010011001110100001010111001011010010110110211222221212112212212221212111111112222111222112211211122212121221211211111111111111111111111111", "positions_angstrom": [[9.772, 7.882, 10.948], [6.463, 9.793, 5.102], [8.386, 6.46, 12.405], [7.145, 3.904, 5.483], [10.281, 0.968, 13.663], [9.472, 0.763, 8.922], [5.062, 9.721, 5.94], [4.737, 3.018, 6.026], [2.286, 0.317, 6.02], [1.471, 7.931, 7.289], [6.609, 5.971, 8.375], [3.157, 4.156, 7.756], [0.521, 6.63, 15.056], [9.404, 7.763, 12.537], [1.064, 8.051, 8.827], [0.619, 10.009, 15.877], [5.326, 6.929, 8.001], [5.747, 4.28, 6.218], [3.971, 7.935, 14.008], [3.699, 2.698, 7.216], [0.443, 8.692, 10.161], [6.618, 7.583, 14.075], [3.79, 0.089, 5.384], [3.351, 6.489, 13.715], [8.681, 3.822, 6.051], [6.807, 9.943, 8.369], [10.325, 10.145, 9.767], [3.878, 0.22, 10.203], [4.597, 8.189, 5.83], [6.177, 4.528, 7.768], [0.676, 4.201, 8.395], [4.017, 1.892, 10.014], [8.748, 3.639, 7.671], [8.982, 10.395, 5.163], [10.475, 7.312, 13.685], [6.806, 5.935, 9.986], [1.889, 9.407, 6.731], [8.011, 6.479, 7.654], [9.811, 2.197, 9.6], [7.848, 0.579, 8.95], [2.213, 4.285, 9.08], [4.516, 2.015, 8.435], [4.459, 5.322, 13.909], [9.978, 0.842, 7.379], [9.97, 1.032, 5.763], [5.452, 10.163, 7.479], [8.366, 7.775, 5.34], [2.91, 6.339, 12.19], [2.732, 6.909, 7.036], [1.691, 8.31, 11.132], [0.962, 0.732, 5.156], [5.177, 9.358, 12.166], [2.665, 2.953, 9.983], [3.924, 1.975, 15.765], [9.45, 2.54, 5.404], [2.49, 1.681, 6.893], [4.019, 7.947, 10.26], [7.912, 9.303, 5.681], [4.77, 9.379, 10.59], [6.173, 9.307, 9.723], [9.066, 6.73, 6.395], [2.742, 7.08, 10.768], [4.341, 6.862, 6.691], [4.889, 5.607, 5.786], [5.187, 4.742, 15.238], [9.337, 5.275, 5.713], [9.747, 3.668, 8.94], [4.041, 1.49, 17.286], [0.046, 7.358, 6.725], [2.402, 5.758, 9.808], [9.227, 4.684, 10.137], [7.828, 9.237, 7.315], [9.401, 9.426, 22.358], [9.075, 5.888, 20.166], [1.311, 9.133, 19.264], [0.014, 0.677, 22.079], [6.732, 7.676, 23.449], [5.581, 2.426, 23.888], [4.142, 2.424, 22.369], [2.773, 9.418, 23.831], [1.262, 4.149, 17.976], [0.329, 5.927, 23.894], [8.915, 9.229, 12.984], [5.582, 5.93, 23.888], [1.379, 6.113, 19.674], [7.557, 9.488, 20.101], [6.733, 4.177, 23.454], [2.772, 5.921, 23.842], [1.42, 2.518, 19.993], [0.014, 4.175, 22.082], [9.398, 2.427, 22.361], [7.046, 7.542, 16.244], [2.736, 0.675, 21.883], [5.261, 4.174, 22.072], [2.772, 2.417, 23.847], [6.673, 1.134, 17.859], [9.4, 5.927, 22.357], [3.958, 2.11, 20.107], [0.329, 2.424, 23.898], [6.452, 7.606, 18.146], [8.025, 1.564, 14.917], [4.949, 2.326, 11.255], [5.49, 9.207, 15.669], [7.788, 0.866, 19.661], [5.117, 5.936, 18.47], [3.732, 9.524, 20.229], [0.03, 9.523, 17.75], [5.263, 7.673, 22.063], [4.144, 5.923, 22.368], [2.739, 7.662, 21.883], [8.02, 2.43, 23.826], [7.762, 7.567, 19.727], [3.936, 4.2, 18.44], [6.543, 5.862, 19.968], [1.481, 7.672, 23.468], [1.479, 4.172, 23.474], [7.989, 4.176, 21.869], [9.097, 4.019, 18.194], [2.71, 7.723, 19.727], [7.989, 0.681, 21.869], [6.73, 0.677, 23.452], [9.362, 8.04, 18.59], [5.232, 2.577, 18.572], [8.02, 9.427, 23.819], [2.408, 4.362, 19.74], [9.17, 2.416, 20.186], [6.789, 0.275, 15.976], [2.736, 4.164, 21.89], [0.33, 9.424, 23.895], [4.146, 9.423, 22.36], [6.593, 2.489, 20.093], [1.481, 0.672, 23.47], [2.097, 6.116, 14.73], [0.017, 7.677, 22.074], [7.768, 4.208, 19.744], [5.581, 9.426, 23.882], [8.021, 5.93, 23.821], [8.075, 9.3, 16.31], [7.991, 7.674, 21.866], [3.685, 7.282, 18.129], [3.893, 5.927, 20.294], [5.259, 0.676, 22.067], [0.023, 2.377, 18.452], [2.529, 0.666, 19.745], [5.113, 1.43, 14.861], [10.335, 2.614, 16.377], [6.169, 2.293, 13.003], [1.356, 0.817, 18.108], [4.003, 3.656, 15.762], [6.795, 10.298, 13.865], [8.564, 0.444, 13.472], [1.534, 3.828, 15.879], [8.486, 3.924, 16.033], [1.187, 0.466, 14.613], [10.237, 6.026, 18.145], [0.487, 7.409, 16.467], [2.401, 1.818, 15.164], [10.377, 5.126, 15.29], [6.501, 3.922, 14.8], [9.352, 0.545, 18.398], [8.08, 1.33, 12.196], [2.057, 10.051, 13.669], [7.268, 4.07, 11.962], [5.537, 8.824, 13.894], [5.424, 5.945, 16.294], [6.465, 4.115, 18.051], [7.948, 5.3, 11.163], [8.314, 6.106, 16.541]]}, "structure_after_r2SCAN": {"cell_angstrom": [10.5, 10.5, 29.0], "elements": "O O O O O Si Si O Si Si Si O Si Si O O O Si O Si Si O O Si Si Si O O O O O Si O O O O O O O O Si O O O Si O O O O O O O O Si O O O Si Si O Si Si Si O Si O Si O O O O O Hf O O O Hf O Hf O O O O O O O Hf O O O Hf Hf O O O O Hf O O O O O O Hf Hf O Hf O Hf O O Hf O O Hf Hf O O Hf O Hf O Hf O Hf O Hf O O Hf O Hf O O Hf O O O O O O O Hf Hf O O Dy O O O V Dy Dy V Dy O O O O O O O O V O O V O", "tags": "101011000000111100101101001100010011001110100001010111001011010010110110211222221212112212212221212111111112222111222112211211122212121221211211111111111111111111111111", "positions_angstrom": [[9.678, 7.792, 10.779], [6.463, 9.793, 5.102], [8.372, 6.349, 12.368], [7.145, 3.904, 5.483], [10.212, 0.912, 13.241], [9.45, 0.769, 8.914], [5.062, 9.721, 5.94], [4.737, 3.018, 6.026], [2.286, 0.317, 6.02], [1.471, 7.931, 7.289], [6.609, 5.971, 8.375], [3.157, 4.156, 7.756], [0.463, 6.604, 14.826], [9.343, 7.692, 12.377], [1.083, 8.065, 8.818], [0.39, 9.972, 15.477], [5.326, 6.929, 8.001], [5.747, 4.28, 6.218], [3.876, 7.883, 13.893], [3.699, 2.698, 7.216], [0.373, 8.675, 10.118], [6.492, 7.557, 13.777], [3.79, 0.089, 5.384], [3.285, 6.432, 13.578], [8.681, 3.822, 6.051], [6.807, 9.943, 8.369], [10.266, 10.132, 9.755], [3.735, 0.2, 10.065], [4.597, 8.189, 5.83], [6.177, 4.528, 7.768], [0.676, 4.201, 8.395], [3.932, 1.861, 9.969], [8.748, 3.639, 7.671], [8.982, 10.395, 5.163], [10.501, 7.31, 13.444], [6.778, 5.915, 9.985], [1.889, 9.407, 6.731], [8.011, 6.479, 7.654], [9.815, 2.193, 9.594], [7.827, 0.596, 8.933], [2.197, 4.286, 9.058], [4.516, 2.015, 8.435], [4.353, 5.223, 13.674], [9.978, 0.842, 7.379], [9.97, 1.032, 5.763], [5.452, 10.163, 7.479], [8.366, 7.775, 5.34], [2.814, 6.324, 12.066], [2.732, 6.909, 7.036], [1.588, 8.314, 11.124], [0.962, 0.732, 5.156], [4.96, 9.411, 12.05], [2.609, 2.942, 9.949], [3.755, 1.85, 15.564], [9.45, 2.54, 5.404], [2.49, 1.681, 6.893], [3.894, 7.969, 10.121], [7.912, 9.303, 5.681], [4.647, 9.388, 10.464], [6.118, 9.322, 9.706], [9.066, 6.73, 6.395], [2.639, 7.105, 10.679], [4.341, 6.862, 6.691], [4.889, 5.607, 5.786], [5.08, 4.624, 14.991], [9.337, 5.275, 5.713], [9.755, 3.658, 8.927], [3.67, 1.415, 17.111], [0.046, 7.358, 6.725], [2.334, 5.772, 9.73], [9.222, 4.679, 10.107], [7.828, 9.237, 7.315], [9.111, 9.403, 21.978], [8.825, 5.829, 19.776], [1.047, 9.078, 18.863], [-0.276, 0.653, 21.698], [6.443, 7.653, 23.069], [5.291, 2.403, 23.508], [3.852, 2.401, 21.988], [2.483, 9.395, 23.45], [1.003, 4.12, 17.65], [0.039, 5.904, 23.514], [8.787, 9.132, 12.802], [5.292, 5.906, 23.508], [1.14, 6.08, 19.318], [7.392, 9.462, 19.721], [6.443, 4.154, 23.074], [2.482, 5.898, 23.462], [1.164, 2.463, 19.597], [-0.275, 4.151, 21.701], [9.108, 2.403, 21.98], [6.925, 7.471, 15.94], [2.446, 0.652, 21.503], [4.972, 4.151, 21.692], [2.483, 2.394, 23.467], [6.371, 1.093, 17.536], [9.11, 5.903, 21.977], [3.682, 2.152, 19.781], [0.04, 2.4, 23.518], [6.248, 7.559, 17.792], [7.972, 1.518, 14.602], [4.85, 2.246, 11.216], [5.438, 9.171, 15.461], [7.538, 0.847, 19.297], [4.872, 5.921, 18.137], [3.476, 9.506, 19.841], [-0.254, 9.462, 17.349], [4.973, 7.649, 21.682], [3.854, 5.899, 21.987], [2.449, 7.639, 21.502], [7.73, 2.407, 23.446], [7.532, 7.53, 19.376], [3.663, 4.193, 18.061], [6.294, 5.836, 19.634], [1.191, 7.648, 23.087], [1.19, 4.148, 23.094], [7.699, 4.153, 21.489], [8.838, 3.941, 17.778], [2.449, 7.705, 19.341], [7.699, 0.657, 21.489], [6.44, 0.654, 23.071], [9.126, 7.975, 18.244], [4.972, 2.572, 18.262], [7.73, 9.404, 23.438], [2.163, 4.329, 19.387], [8.911, 2.385, 19.801], [6.776, 0.22, 15.728], [2.447, 4.141, 21.51], [0.04, 9.401, 23.515], [3.856, 9.4, 21.98], [6.328, 2.462, 19.757], [1.192, 0.649, 23.089], [2.043, 6.072, 14.6], [-0.273, 7.654, 21.693], [7.511, 4.175, 19.366], [5.292, 9.403, 23.501], [7.731, 5.907, 23.441], [8.034, 9.208, 16.016], [7.701, 7.651, 21.486], [3.452, 7.263, 17.749], [3.638, 5.905, 19.917], [4.97, 0.653, 21.686], [-0.222, 2.326, 18.076], [2.309, 0.645, 19.314], [5.01, 1.287, 14.77], [10.228, 2.577, 15.972], [6.111, 2.117, 12.912], [1.046, 0.741, 17.734], [3.923, 3.525, 15.528], [6.687, 10.288, 13.625], [8.512, 0.383, 13.182], [1.452, 3.794, 15.603], [8.438, 3.89, 15.603], [1.076, 0.419, 14.278], [10.008, 5.959, 17.815], [0.323, 7.404, 16.211], [2.279, 1.751, 14.857], [10.303, 5.104, 14.985], [6.383, 3.796, 14.548], [9.041, 0.537, 17.946], [7.971, 1.214, 11.898], [1.995, 9.988, 13.398], [7.256, 3.944, 11.867], [5.408, 8.801, 13.703], [5.296, 5.88, 15.98], [6.191, 4.094, 17.738], [7.913, 5.211, 11.121], [8.185, 6.042, 16.157]]}, "notes_on_the_results": {"known_limit": "Where our DFT code holds a lanthanide's 4f shell in the core, it uses pslibrary's PAW files with an added f projector. That projector was set by agreement with VASP, so a repeat in VASP isn't wholly independent. "}, "run_times": ["melt and quench of 2 cells with the learned potential PET-MAD, 64 runs (168 atoms): 2,543 to 5,725 s each on 4 vCPUs (AMD EPYC, Intel Xeon).", "r²SCAN relaxation in our DFT code, 128 runs (168 atoms): 115 to 1,198 s each on 16 vCPUs (AMD EPYC, Intel Xeon).", "HSE06 single point in our DFT code, 4 runs (168 atoms): 693 to 1,513 s each on 16 vCPUs (AMD EPYC, Intel Xeon)."]}